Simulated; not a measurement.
{"formula": "Na3B6O10Br", "space_group": "Pnma", "property": "effective masses", "method": {"name": "r²SCAN without spin–orbit coupling or phonons, as the bare bands' conductivity masses, averaged over each edge's carriers at 300 K", "program": "The DFT code and BoltzTraP2 26.3.1", "known_error": "We have no test on bands as narrow as its holes', whose masses depend strongly on the functional, and whose real carriers often hop as small polarons, while in our tests the electrons' masses of 12 semiconductors were 8% off HSE06's."}, "notes": ["A carrier's mass is the harmonic mean over directions.", "The distance to the next band is the least at one k-point, among the states within 0.1 eV of the edge.", "A density-of-states mass gives the effective density of states at 300 K, and can lie under the conductivity mass where a band isn't parabolic.", "Values are capped at 50 mₑ. A heavier mass is only rough, and the interpolation's noise can make it far too light.", "The remaining notes are on the crystal's structure and ground state.", "The gap in r²SCAN is typically 20 to 30% too narrow, by our tests."], "caution": "The crystal's structure or ground state is in some doubt; see the notes after the results.", "values": {"electron_mass_mₑ": 0.54, "electron_masses_by_direction_mₑ": {"along c": 0.52, "along b": 0.53, "along a": 0.56}, "electron_density_of_states_mass_mₑ": 0.53, "effective_density_of_conduction_states_at_300_K_per_cm3": 9.8e+18, "conduction_bottom_at": "Γ", "distance_to_the_next_conduction_band_eV": 0.73, "hole_mass_mₑ": 37, "hole_masses_by_direction_mₑ": {"along c": 17, "along a": "over 50", "along b": "over 50"}, "hole_density_of_states_mass_mₑ": 18, "effective_density_of_valence_states_at_300_K_per_cm3": 1.8e+21, "valence_top_at": "Γ", "distance_to_the_next_valence_band_eV": 0.0}, "structure": {"cell": {"a": 12.805, "b": 9.895, "c": 7.492}, "sites": [["Na", "4a", 0, 0, 0], ["Na", "4b", 0, 0, 0.5], ["Na", "4c", 0.1918, 0.25, 0.0957], ["B", "4c", 0.0064, 0.25, 0.7554], ["B", "4c", 0.182, 0.25, 0.619], ["B", "8d", 0.1607, 0.6186, 0.2491], ["B", "8d", 0.2274, 0.0188, 0.5167], ["O", "4c", 0.1124, 0.25, 0.774], ["O", "4c", 0.2942, 0.25, 0.6817], ["O", "8d", 0.0464, 0.6298, 0.253], ["O", "8d", 0.1646, 0.1296, 0.5108], ["O", "8d", 0.1858, 0.5112, 0.1238], ["O", "8d", 0.2034, 0.5956, 0.4246], ["Br", "4c", 0.4619, 0.25, 0.2894]], "relaxed_in": "r²SCAN", "starting_structure": "a calculated one from the Materials Project"}, "ground_state": {"method": "r²SCAN", "program": "dft", "energy_above_hull_meV_per_atom": 0, "magnetic_order": "none"}, "notes_on_the_results": {"notes": ["Holes, whose edge lies at Γ: 16.9 mₑ along c, 82 along a and 110 along b, with a harmonic mean of 37.2. Their density-of-states mass, with all bands and valleys, is 17.6 mₑ. At the edge's own wavevector, the next band lies 0.01 eV lower. Among the states within 0.1 eV of the edge, that vertical distance falls to zero.", "The remaining notes are on the crystal's structure and ground state.", "The crystal's relaxation moved far from the starting structure."]}, "run_times": {"this_property": ["r²SCAN single point with band energies, 6 runs (80 atoms, 12 k-points): from 22 s (bands at 20 k-points) to 3.6 min (bands at 320 k-points) on 16 vCPUs (AMD EPYC), summing to 9.2 min.", "BoltzTraP2, band interpolation and Boltzmann transport (80 atoms, 16 bands, 223 irreducible k-points): 10 s on 4 vCPUs (AMD EPYC).", "Together these used 2.5 vCPU-hours."]}}